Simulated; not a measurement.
{"formula": "CsRb2InAs2", "space_group": "Ibam", "property": "relaxed structure and formation energy", "method": {"name": "r²SCAN+rVV10", "program": "dft"}, "notes": ["A learned potential took the relaxation's first steps, and DFT finished it. No distortion of lower symmetry was looked for, except any that an order of spins or orbitals brings, so the crystal may be unstable against one.", "The hull is built from a list of measured and predicted phases of these elements, in the same method. Most of those were relaxed by a learned potential and then loosely by DFT, which in a few left the potential's cell as it was.", "The formation energy is relative to bcc Cs, bcc Rb, fcc In and grey As.", "Our list of phases has no other structure of this formula, so none was compared."], "caution": "Some of these results are doubtful; see the notes after them.", "structure": {"cell": {"a": 8.526, "b": 14.829, "c": 7.155}, "sites": [["Cs", "4a", 0, 0, 0.25], ["Rb", "8j", 0.2002, 0.3212, 0], ["In", "4b", 0.5, 0, 0.25], ["As", "8j", 0.1754, 0.5962, 0]], "relaxed_in": "r²SCAN+rVV10", "before_relaxation": {"source": "a calculated one from the Alexandria database", "space_group": "Ibam", "cell": {"a": 8.703, "b": 15.106, "c": 7.334}, "sites": [["Cs", "4a", 0, 0, 0.25], ["Rb", "8j", 0.1862, 0.3169, 0], ["In", "4b", 0.5, 0, 0.25], ["As", "8j", 0.1766, 0.594, 0]]}}, "values": {"formation_energy_eV_per_atom": -0.582, "energy_above_hull_meV_per_atom": 27, "cohesive_energy_eV_per_atom": 2.45, "band_gap_eV": 0.67, "gap_is_direct": true, "least_direct_gap_eV": 0.67, "density_g_per_cm3": 4.17, "volume_Å3_per_atom": 37.7, "magnetic_order": "none", "dimensions_of_bonding": 3, "is_polar": false, "nearest_neighbours_Å": {"In–As": 2.73, "Rb–As": 3.43, "Cs–Cs": 3.58}, "neighbours": {"Cs": "2 Cs at 3.58 Å, 4 As at 3.59 Å and 4 Rb at 4.09 Å", "Rb": "5 As at 3.43 to 4.08 Å, 2 In at 3.63 Å and 2 Cs at 4.09 Å", "In": "4 As at 2.73 Å [InAs₄ tetrahedron, angles 98 to 117°]", "As": "2 In at 2.73 Å (82° apart), 4 Rb (1 at 3.43, 1 at 3.50 and 2 at 3.79 Å) and 2 Cs at 3.59 Å"}, "shortest_distances_of_other_pairs_Å": {"In–In": 3.58}, "lowest_mixture_of_other_formulas": [{"formula": "Rb3InAs2", "space_group": "Ibam", "share_of_atoms": 0.5, "formation_energy_eV_per_atom": -0.586, "structure_is_from": "OQMD"}, {"formula": "Cs2RbInAs2", "space_group": "Ibam", "share_of_atoms": 0.5, "formation_energy_eV_per_atom": -0.633, "structure_is_from": "OQMD"}], "energy_above_that_mixture_meV_per_atom": 27}, "notes_on_the_results": {"notes": ["With a gap as narrow as this crystal's, r²SCAN+rVV10 can put the wrong valley lowest, as it does in Ge.", "Through its 4 As, In shares edges with 2 In. That count leaves out Cs and Rb.", "No moments survive from a start with parallel spins.", "The band gap is direct, at Γ.", "At its size, the gap in r²SCAN+rVV10 is typically 20 to 40% too narrow, by our tests, and can be under half the real one."], "on_the_method": {"known_error": "On compounds with a large volume per atom in our tests, it missed measured formation enthalpies by 0.06 eV per atom and volumes by 1.7% on average. Its competing phases and elements may have used any of our builds. Put on one zero, their energies agreed within 0.13 meV per atom in nine of ten, but about one magnetic run in fifty ended in another state."}}, "run_times": {"relaxation_and_ground_state": ["The learned potential PET-MAD, first guess at the structure, which DFT may not use (12 atoms): 14 s on 4 vCPUs (AMD EPYC).", "r²SCAN+rVV10 single point (12 atoms, 24 k-points, spin-polarised): 28 s on 4 vCPUs (Intel Xeon).", "r²SCAN+rVV10 relaxation, 2 runs (12 atoms): 7 s (96 k-points, 2 steps) and 15 s (48 k-points, 7 steps) on 16 vCPUs (Intel Xeon).", "r²SCAN+rVV10 single point with band energies, 2 runs (12 atoms, 72 k-points): 8 s (bands at 11 k-points) and 23 s (bands at 54 k-points) on 16 vCPUs (Intel Xeon).", "r²SCAN+rVV10 single point with band energies (12 atoms, 72 k-points, bands at 7 k-points): 22 s on 4 vCPUs (Intel Xeon).", "Together these used 18 vCPU-minutes."]}}